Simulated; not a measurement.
{"formula": "Sc4BiSb3", "space_group": "I4/mmm", "property": "Mössbauer parameters", "of": {"nucleus": "121Sb"}, "method": {"name": "r²SCAN+rVV10", "program": "dft", "known_error": "In our tests its isomer shifts missed 16 measured ones by 0.5 mm/s on average, and its quadrupole couplings missed 83 measured ones of various elements, three of them Sb's, by 10% in the median."}, "notes": ["The parameters are for atoms at rest. Velocities are for the γ ray of 37.13 keV. The coupling is eQVzz, for the ground level's tabulated quadrupole moment Q of −543 mb (Stone, IAEA, INDC(NDS)-0833, 2021). A site's number counts its element's sites in the structure's order.", "The isomer shift is against InSb, from the density at the nucleus by a straight line that is fitted to the measured shifts of 16 sites. In our tests that line put InSb itself at +0.47 mm/s, and not at zero. How well it ranks similar crystals hasn't been tested.", "Spin–orbit coupling is left out, which can move the gradients at and beside Bi and Sb. In our tests it moved some heavy elements' by next to nothing, and Bi's in Bi₂Se₃ by over half."], "caution": "Some of these results are doubtful; see the notes after them.", "structure": {"cell": {"a": 5.892, "c": 11.774}, "sites": [["Sc", "4c", 0, 0.5, 0], ["Sc", "4e", 0, 0, 0.2529], ["Bi", "2a", 0, 0, 0], ["Sb", "2b", 0, 0, 0.5], ["Sb", "4d", 0, 0.5, 0.25]], "relaxed_in": "r²SCAN+rVV10", "starting_structure": "a calculated one from the Alexandria database"}, "values": {"sites": {"Sb1": {"isomer_shift_mm_per_s": 1.33, "quadrupole_coupling_mm_per_s": 0.65, "Vzz_1e21_V_per_m2": -1.48, "asymmetry": 0, "Vzz_axis": "along c (towards a neighbouring Sc)"}, "Sb2": {"isomer_shift_mm_per_s": 1.31, "quadrupole_coupling_mm_per_s": 0.03}}, "mean_isomer_shift_mm_per_s": 1.32}, "ground_state": {"method": "r²SCAN+rVV10", "program": "dft", "energy_above_hull_meV_per_atom": 5, "magnetic_order": "none"}, "notes_on_the_results": {"notes": ["At Sb2, a coarser mesh of k-points changes the quadrupole coupling by 0.01 mm/s.", "So its gradient, in 10²¹ V/m², isn't given as a value: Vzz = −0.078 along c (towards a neighbouring Sc) and η = 0.", "By Löwdin's projections, Sb1's valence shell holds 1.61 s and 4.09 p electrons, of which the p orbital along the axis of Vzz holds 1.37 electrons, and the two across it 1.36 each on average; Sb2's valence shell holds 1.61 s and 4.09 p electrons, of which the p orbital along the axis of Vzz holds 1.36 electrons, and the two across it 1.36 each on average. These counts move charge from anions to cations, so they compare only between sites with like neighbours, and to about 0.03 electron. In our tests an imbalance of under 0.2 electron followed the gradient poorly. In a few test crystals an s electron was worth about −19 mm/s of shift, and a p electron +1."]}, "run_times": {"this_property": ["r²SCAN+rVV10 single point with electric field gradients, 2 runs (8 atoms): 8 s (972 k-points) and 14 s (2,025 k-points) on 16 vCPUs (AMD EPYC).", "r²SCAN+rVV10 single point (8 atoms, 432 k-points): 20 s on 4 vCPUs (AMD EPYC).", "Together these used 7.2 vCPU-minutes."]}}